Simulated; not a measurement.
{"formula": "Ag2BiSbTe4", "space_group": "P2/m", "property": "optical response and colour of a metal", "method": {"name": "r²SCAN+rVV10", "program": "dft", "known_error": "In our tests on 21 metals, its reflectance near 633 nm missed the measured one by 4 percentage points in the median, but by 19 to 28 in copper, TiN and AuAl₂, and in an earlier test by 38 in VN."}, "notes": ["The spectrum is that of independent particles, without local fields or spin–orbit coupling. The free electrons' damping isn't calculated, but taken as 0.1 eV. The transitions between bands are smeared by 0.1 eV, and their lifetimes, which would smooth peaks and dips, are left out.", "A reflectance is a flat surface's at normal incidence, and the colour is that of its mirror reflection in daylight. They and ε are means over polarisations. The film is free-standing and has that mean ε, and the sunlight is AM1.5G. The sphere is far smaller than the wavelength, and a value for a range is a mean over photon energy.", "r²SCAN+rVV10 puts the filled d bands of Ag too high, so any transitions from them begin too low, in a true metal by some tenths of an eV.", "The lowest plasmon is taken as the first energy at which ε₁ rises through zero with an ε₂ under 2, or under 5 if that zero is sharp. The strongest peak of energy loss can lie far higher. Over 8 eV ε₁ often grazes zero, so the plasmon can be many eV wide, and another zero could have counted. Its energy hasn't been tested against measurement.", "The remaining notes are on the crystal's structure and ground state.", "r²SCAN+rVV10 puts Cu's and Ag's filled d levels too high, so such a compound's gap is typically 0.6 to 1.1 eV too narrow, and can close."], "structure": {"cell": {"a": 7.376, "b": 4.357, "c": 7.538, "beta": 109.93}, "sites": [["Ag", "1a", 0, 0, 0], ["Ag", "1f", 0, 0.5, 0.5], ["Bi", "1e", 0.5, 0.5, 0], ["Sb", "1g", 0.5, 0, 0.5], ["Te", "2m", 0.2339, 0, 0.7407], ["Te", "2n", 0.2363, 0.5, 0.2494]], "relaxed_in": "r²SCAN+rVV10", "starting_structure": "a calculated one from the Alexandria database"}, "values": {"unscreened_plasma_energy_of_free_electrons_eV": 1.56, "least_unscreened_plasma_energy_over_polarisations_eV": 1.49, "polarisation_of_plasmon_and_onset": "in the direction in which the crystal conducts best", "lowest_plasmon_eV": 15.32, "interband_onset_eV": 0.55, "reflectance_percent": {"450 nm": 77, "550 nm": 75, "633 nm": 71, "650 nm": 70}, "permittivity_at_633_nm": {"ε1": 14, "ε2": 81}, "interband_ε2": {"0.5 eV": 0.84, "0.75 eV": 1.1, "1 eV": 2.6, "1.25 eV": 17, "1.5 eV": 50, "2 eV": 81, "3 eV": 15, "5 eV": 1.8}, "colour_CIELAB": {"L*": 89, "a*": -1, "b*": -2, "C*": 2}, "sunlight_absorbed_by_an_opaque_piece_percent": 34, "daylight_through_a_10_nm_film_percent": 5, "width_of_hyperbolic_range_eV": 0.0, "absorption_of_a_small_sphere_in_water_um2_per_um3": {"400 to 700 nm": 5.6, "700 to 1350 nm": 0.91}, "mean_interband_ε2_from_800_to_2500_nm": 13}, "ground_state": {"method": "r²SCAN+rVV10", "program": "dft", "energy_above_hull_meV_per_atom": 16, "magnetic_order": "none"}, "notes_on_the_results": {"notes": ["The free electrons' plasma energy is 1.56 eV (1.7 at 10° from a, 1.5 nearly perpendicular to the ab plane and 1.5 along b). The plasmon is given for light polarised in the direction in which the crystal conducts best. That polarisation's ε₁ first rises through zero at 0.28 eV, but with an ε₂ of 13 that is too damped to count as a plasmon. The lowest zero that is sharp, or has little loss, is the plasmon at 15.32 eV.", "Up to 8 eV, the mean ε₂ of the transitions between bands has local peaks of 81 at 2.0 eV and 5.7 at 7.2 eV. For light polarised in the direction in which the crystal conducts best, the ε₂ of the transitions between bands first reaches 1 at 0.55 eV. A clear window, in which it stays under 1 just above the plasmon, is looked for only where the plasmon lies under 5 eV.", "At 633 nm, depending on the polarisation, the reflectance runs from 70 to 73%, a contrast of 3 points.", "Between 0.5 and 5 eV, a small sphere of it in water absorbs with its most prominent peak at 4.79 eV, where its cross-section for each volume is 282 μm² per μm³ and ε is −3.2 + 1.6i for the polarisation that absorbs most. The sphere's plasmon needs ε₁ near −3.5 and a small ε₂.", "From 6.06 eV to 6.72 eV, ε₁ is negative for one polarisation and positive for another. But to count as hyperbolic it has to be larger in size than ε₂ in both, and no such range is 0.05 eV wide. Within that stretch it comes nearest at 6.49 eV, where ε is −0.55 + 3.2i along b and 0.45 + 2.6i nearly perpendicular to the bc plane."]}, "run_times": {"this_property": ["r²SCAN+rVV10 single point with independent-particle optics (8 atoms, 250 k-points, 130 bands, k·p interpolation between the k-points): 47 s on 16 vCPUs (AMD EPYC)."]}}